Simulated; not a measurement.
{"material": "amorphous Ta₇₃Al₂₇ oxide", "nominal_atomic_percent": {"Al": 8.36, "O": 69.04, "Ta": 22.6}, "how_its_cells_were_made": "The learned potential PET-MAD-S 1.6 cooled 6 melts of about 98 atoms (starting temperature 4200 to 4400 K) at 93 to 97 K/ps, with its pressure corrected to DFT's, to 45% of their starting temperature, and then to 300 K in a few ps. VASP, in r²SCAN+rVV10 without spin, then relaxed each glass's atoms and volume at 0 K. Springs kept the hot anions from pairing. So fast a quench leaves more disorder than a real glass has, and the composition may really crystallise or unmix.", "cell": "Number 3 of 6. One cell's values scatter about the glass's.", "atoms_in_the_cell": {"Al": 9, "O": 71, "Ta": 23}, "structure": {"method": "A learned potential's quench, last relaxed in r²SCAN+rVV10 by our DFT code.", "cubic_cell_side_angstrom": 11.153, "positions_angstrom": {"Al": [[3.44, 3.71, 1.67], [8.99, 4.83, 6.38], [11.02, 0.03, 11.0], [9.77, 6.42, 9.0], [0.82, 6.71, 6.55], [5.58, 2.45, 3.0], [4.41, 4.34, 8.93], [2.51, 10.81, 9.62], [9.71, 8.62, 3.46]], "O": [[5.91, 11.1, 6.15], [5.41, 3.79, 10.26], [7.32, 9.62, 0.38], [7.24, 2.08, 7.17], [6.13, 7.34, 5.15], [3.58, 0.18, 7.03], [0.65, 10.22, 1.18], [4.71, 6.03, 8.64], [0.47, 1.1, 3.21], [4.0, 7.76, 10.73], [6.43, 8.28, 9.43], [9.17, 6.41, 7.12], [10.15, 4.24, 1.66], [6.97, 5.26, 3.72], [9.06, 8.12, 8.84], [10.32, 6.64, 10.74], [10.82, 7.76, 2.43], [6.43, 9.41, 3.82], [4.82, 2.99, 7.77], [10.96, 8.25, 6.62], [6.95, 3.24, 1.92], [3.9, 5.33, 1.17], [2.87, 5.99, 4.09], [1.89, 3.13, 1.14], [8.07, 2.6, 10.51], [4.55, 4.53, 5.69], [7.33, 10.91, 8.84], [2.89, 2.52, 5.77], [0.37, 6.6, 4.8], [1.3, 3.61, 3.64], [10.48, 10.15, 3.8], [1.53, 4.86, 6.35], [3.09, 10.63, 0.07], [8.25, 8.61, 2.51], [1.55, 8.98, 3.95], [3.85, 9.52, 5.12], [1.23, 10.41, 6.87], [4.79, 8.6, 7.2], [9.74, 1.46, 8.54], [3.14, 1.29, 9.38], [9.5, 10.35, 7.25], [2.31, 7.62, 6.73], [10.63, 1.14, 5.75], [1.17, 2.15, 7.66], [5.79, 0.81, 11.02], [0.28, 6.01, 8.22], [5.93, 7.22, 2.16], [10.05, 3.79, 7.35], [10.9, 1.59, 0.69], [1.1, 5.87, 1.87], [4.02, 3.45, 3.35], [8.52, 0.17, 2.48], [9.58, 10.36, 10.5], [8.76, 6.08, 2.32], [2.67, 4.06, 8.78], [8.28, 0.37, 5.16], [3.14, 9.35, 8.77], [7.4, 9.22, 6.65], [8.84, 7.83, 4.8], [6.42, 2.69, 4.53], [2.96, 0.2, 2.62], [11.09, 3.68, 9.75], [5.88, 0.7, 2.63], [5.12, 9.72, 1.54], [4.58, 2.38, 1.3], [8.73, 5.01, 9.31], [2.88, 7.93, 2.15], [9.5, 2.51, 3.22], [9.27, 4.58, 4.68], [7.27, 4.69, 6.61], [0.77, 11.08, 9.46]], "Ta": [[0.33, 2.76, 2.06], [10.49, 6.19, 1.34], [2.77, 4.11, 4.78], [1.51, 7.07, 3.42], [4.26, 7.14, 1.3], [6.35, 2.56, 0.11], [8.48, 4.25, 3.05], [9.16, 8.3, 6.76], [0.93, 4.11, 8.05], [2.84, 9.38, 6.76], [1.29, 10.51, 2.86], [7.04, 10.22, 2.17], [6.02, 3.47, 6.17], [9.38, 3.25, 9.22], [5.69, 9.25, 5.57], [7.56, 0.26, 6.97], [8.07, 9.55, 9.84], [11.0, 0.47, 7.45], [7.15, 7.16, 3.61], [9.67, 0.77, 4.02], [4.32, 0.2, 1.2], [4.74, 7.86, 8.97], [3.2, 1.84, 7.6]]}}, "density": {"method": "The volume that VASP's r²SCAN+rVV10 gave after the learned potential's quench.", "known_error": "It was 4% from the measured density (root mean square) in 45 oxide glasses and dense films.", "g_per_cm3": 6.63}, "thermal_conductivity": {"method": "Calculated by the harmonic theory of Allen and Feldman, in r²SCAN+rVV10 without spin, by our plane-wave PAW DFT code. That relaxed the cell's atoms again at its volume, to 0.003 eV/Å, and found its force constants by perturbation theory, at 500 eV and Γ. They were interpolated to 4×4×4 wavevectors, with the long-ranged forces of the Born charges. A mode's diffusivity sums its couplings to the others by the heat flux, and we gave that sum's delta function a Gaussian's standard deviation of 1.1 meV, which is four spacings of the lower half of the modes. The modes have Bose–Einstein statistics, and the structure is frozen at every temperature. Anharmonicity, the long free paths of sound waves, any electrons' heat and a film's interfaces are left out.", "known_error": "It usually reads low, and it failed its check on films. For about 55 bulk oxide glasses at room temperature, it gave a median 0.8 of the measured value, and 0.65 to 1.1 for eight in ten. About a quarter of those were measured as diffusivities, which we multiplied by our own heat capacities. For 19 oxide and nitride films the median was 0.8 too, but that range was 0.5 to 1.6, and it predicted the changes between one laboratory's films no better than assuming none. In–Zn and In–Ga–Zn oxides read 0.45 to 0.75, and no oxide of Hf or Zr could be checked. Other temperatures are nearly unchecked, and the cold values can be much lower still, as Si₃N₄'s was at 100 K.", "at_300_k_w_per_m_k": 0.678, "along_x_y_and_z_at_300_k_w_per_m_k": [0.715, 0.686, 0.633], "by_temperature_w_per_m_k": {"100 K": 0.348, "150 K": 0.47, "200 K": 0.559, "250 K": 0.627, "300 K": 0.678, "400 K": 0.748, "500 K": 0.79, "600 K": 0.817}}, "dielectric_response": {"method": "Perturbation theory in r²SCAN+rVV10 by our DFT code, on a shifted 2×2×2 mesh, with the ions' part from the harmonic modes at Γ. One soft mode can dominate that part in a cell.", "known_error": "These weren't themselves checked against measurements. In 356 oxide cells both constants were a median 2% above those of a method in VASP, whose static constant erred by about 25% against measured oxides. That one was 1.6 to 1.8 times too high for five of nine films with much La or Zr, and only 0.4 to 0.6 of the four highest measured constants, those of Nb₂O₅, SrTa₂O₆, LaLuO₃ and a bismuth borate.", "electronic_dielectric_constant": 3.83, "static_dielectric_constant": 14.4, "mean_born_charges_e": {"Al": 3.26, "O": -2.29, "Ta": 5.79}}, "run_times": ["r²SCAN+rVV10 relaxation, perturbation theory with a field and Allen–Feldman sums in our DFT code (103 atoms): 604 s on 16 vCPUs (AMD EPYC)."]}